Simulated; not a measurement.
{"material": "amorphous Zn₄₆Al₂₇Hf₁₅In₁₂ oxide", "family": "amorphous oxide semiconductors", "design": {"base": "Zn", "second": "In", "second_percent": 12, "third": "Al", "third_percent": 27, "fourth": "Hf", "fourth_percent": 15}, "nominal_atomic_percent": {"Al": 11.51, "Hf": 6.4, "In": 5.12, "O": 57.36, "Zn": 19.62}, "method": "One cell of this glass, which learned potentials quenched from the melt and DFT then relaxed. One cell's values scatter about the glass's. Springs kept the hot anions from pairing. So fast a quench leaves more disorder than a real glass has, and the composition may really crystallise or unmix. VASP then calculated the cells in r²SCAN+rVV10 at one k-point, without spin. A cell counts as relaxed if no force is over 0.15 eV/Å. A learned potential proposes how the ions follow a strain or a field, and directions in which it slides are pinned. That can leave one cell's modulus a fifth too high. The moduli are Voigt's averages, an upper bound. Neighbours are counted within 1.32 times the cation's usual distance to its three nearest anions, and their means are over the cations. The mean bond length averages each kind of bond's median. The formation energy is from the elements' crystals and molecules, whose runs had their own cutoff and k-meshes, with no correction. The electrons' responses are plain r²SCAN's. The spectrum is of independent electrons on a finer mesh, with the empty bands raised by HSE06's shift. Tauc's line is fitted where α is 30,000 to 200,000 per cm, and no gap is given where it ends well below the cells' lowest transitions. The index is at 633 nm, from ε∞ in a finite field, with that spectrum's dispersion.", "check_against_measurements": {"summary": "Against measurements on dense films and bulk glasses of oxides and oxynitrides, this method's mean error, and its root-mean-square error in a change, were: density 1% low and 5% (45 cases); Young's modulus 18% low and 21% (29 cases); index 1% high and 3% (34 cases); dielectric constant κ 3% low and 37% (76 cases); Tauc gap 13% low and 23% (31 cases, and 1 with no value). Over amorphous materials of all sorts, they were 1% high and 2% for 50 bond lengths, and 1% high and 13% for 53 coordination numbers. No formation energy or thermal conductivity was compared.", "properties": {"density": {"bar": "met", "least_change_taken_as_resolved": "12%"}, "Young's modulus": {"bar": "missed, with an error in a change of 21% (23% among films), against a bar of 11% and 64% for predicting no change", "least_change_taken_as_resolved": "26%"}, "refractive index": {"bar": "missed, with an error in a change of 4.1% among films, against a bar of 3.5% and 19% for predicting no change", "least_change_taken_as_resolved": "7%"}, "dielectric constant κ": {"bar": "missed, with an error in a change of 37% (45% among films), against a bar of 15% and 90% for predicting no change", "least_change_taken_as_resolved": "57%"}, "mean bond length": {"bar": "missed, with an error in a change of 2.7% among films, against a bar of 2% and 22% for predicting no change", "least_change_taken_as_resolved": "4%"}, "mean coordination number": {"bar": "missed, with an error in a change of 13% (15% among films), against a bar of 10% and 69% for predicting no change", "least_change_taken_as_resolved": "17%"}}}, "atoms_in_the_cell": {"Al": 11, "Hf": 6, "In": 5, "O": 55, "Zn": 19}, "density_g_per_cm3": 5.704, "youngs_modulus_gpa": 99.208, "mean_coordination": 4.561, "mean_bond_length_angstrom": 1.974, "formation_energy_ev_per_atom": -2.428, "static_dielectric_constant": 13.376, "refractive_index": 1.919, "bulk_modulus_gpa": 108.342, "shear_modulus_gpa": 36.815, "electronic_dielectric_constant": 3.564, "hse06_gap_between_levels_at_gamma_ev": 3.17, "failures": [], "structure_from_the_learned_potential": {"cubic_cell_side_angstrom": 10.593, "positions_angstrom": {"Al": [[7.706, 1.348, 6.171], [6.774, 3.403, 8.026], [3.235, 4.375, 0.286], [1.941, 1.893, 9.604], [5.999, 9.179, 6.144], [3.943, 2.169, 7.229], [9.527, 5.463, 9.66], [7.567, 0.183, 0.18], [6.878, 5.005, 0.259], [10.14, 1.438, 0.826], [8.118, 9.32, 7.93]], "Hf": [[5.884, 6.773, 8.595], [4.217, 7.396, 0.757], [4.971, 5.247, 5.774], [0.368, 3.957, 1.918], [5.155, 1.519, 4.245], [0.101, 7.207, 7.285]], "In": [[1.599, 7.171, 3.815], [7.064, 9.004, 3.054], [4.404, 10.308, 9.146], [10.003, 9.451, 5.064], [2.107, 10.205, 1.726]], "O": [[7.373, 5.06, 1.916], [1.746, 8.51, 8.043], [4.199, 6.495, 7.509], [5.402, 8.29, 2.134], [5.879, 10.145, 4.535], [9.054, 6.154, 6.8], [2.997, 8.599, 4.856], [3.331, 6.706, 2.529], [2.957, 0.891, 0.206], [6.357, 2.234, 5.601], [4.675, 3.734, 4.108], [5.002, 8.317, 9.671], [2.634, 8.619, 0.522], [10.313, 7.083, 9.476], [2.774, 3.49, 9.452], [0.22, 10.441, 0.855], [7.061, 3.642, 9.774], [3.416, 0.732, 3.014], [6.229, 4.99, 7.475], [5.396, 5.897, 10.473], [3.7, 1.406, 5.659], [8.255, 8.4, 4.616], [4.684, 3.502, 0.886], [0.505, 1.284, 8.683], [0.206, 5.629, 3.108], [0.415, 7.645, 5.413], [0.774, 9.119, 3.146], [2.822, 6.027, 10.335], [3.005, 1.06, 8.269], [9.898, 2.289, 2.42], [8.066, 9.473, 9.675], [6.76, 5.194, 4.816], [3.015, 5.759, 4.926], [4.596, 9.532, 7.164], [5.881, 0.504, 10.465], [8.681, 1.495, 10.469], [5.428, 2.265, 8.188], [7.004, 8.017, 7.475], [9.729, 9.168, 7.302], [8.065, 10.445, 1.898], [3.623, 3.868, 6.78], [1.361, 5.71, 7.37], [0.954, 0.144, 5.747], [9.92, 4.171, 8.646], [8.959, 0.944, 4.938], [8.611, 7.808, 1.769], [5.607, 7.49, 5.362], [0.278, 3.598, 5.475], [2.373, 4.032, 1.838], [6.509, 2.116, 2.81], [0.776, 2.577, 0.347], [9.872, 5.009, 0.705], [7.238, 10.43, 6.912], [7.838, 6.163, 9.779], [8.241, 2.586, 7.336]], "Zn": [[3.781, 1.997, 1.614], [9.501, 2.327, 8.892], [2.761, 10.471, 5.029], [8.662, 7.847, 10.445], [1.897, 4.495, 5.887], [1.615, 7.59, 9.829], [2.903, 5.111, 8.324], [0.16, 1.798, 5.436], [3.267, 8.125, 6.8], [5.622, 2.383, 10.205], [8.264, 1.501, 3.119], [1.011, 10.317, 7.765], [6.523, 4.036, 3.28], [9.859, 9.221, 1.942], [9.009, 6.019, 2.342], [7.707, 6.716, 5.53], [9.633, 4.325, 6.755], [3.455, 4.855, 3.2], [4.47, 7.876, 3.839]]}}, "structure_relaxed_by_dft": {"cubic_cell_side_angstrom": 10.577, "positions_angstrom": {"Al": [[7.683, 1.346, 6.155], [6.762, 3.387, 8.018], [3.237, 4.394, 0.284], [1.928, 1.904, 9.595], [5.992, 9.149, 6.131], [3.942, 2.165, 7.228], [9.516, 5.444, 9.647], [7.547, 0.179, 0.188], [6.862, 4.987, 0.269], [10.119, 1.423, 0.831], [8.101, 9.31, 7.918]], "Hf": [[5.897, 6.745, 8.583], [4.229, 7.405, 0.741], [4.97, 5.235, 5.758], [0.359, 3.933, 1.926], [5.131, 1.5, 4.217], [0.098, 7.195, 7.281]], "In": [[1.6, 7.164, 3.816], [7.072, 8.978, 3.048], [4.406, 10.282, 9.112], [9.991, 9.443, 5.055], [2.118, 10.207, 1.727]], "O": [[7.354, 5.056, 1.923], [1.746, 8.492, 8.025], [4.21, 6.477, 7.492], [5.415, 8.271, 2.125], [5.868, 10.113, 4.522], [9.038, 6.127, 6.801], [2.992, 8.583, 4.84], [3.31, 6.72, 2.497], [2.935, 0.954, 0.242], [6.336, 2.23, 5.581], [4.653, 3.714, 4.093], [5.027, 8.306, 9.637], [2.678, 8.669, 0.473], [10.298, 7.064, 9.469], [2.766, 3.499, 9.443], [0.231, 10.418, 0.838], [7.049, 3.633, 9.761], [3.417, 0.765, 3.022], [6.219, 4.968, 7.463], [5.391, 5.894, 10.459], [3.699, 1.414, 5.658], [8.229, 8.402, 4.638], [4.694, 3.541, 0.889], [0.499, 1.295, 8.668], [0.226, 5.624, 3.095], [0.403, 7.635, 5.401], [0.775, 9.112, 3.136], [2.821, 6.042, 10.325], [2.998, 1.059, 8.271], [9.9, 2.253, 2.443], [8.042, 9.455, 9.663], [6.766, 5.162, 4.816], [3.023, 5.757, 4.912], [4.58, 9.521, 7.133], [5.865, 0.491, 10.441], [8.659, 1.49, 10.461], [5.427, 2.244, 8.187], [6.995, 8.003, 7.451], [9.713, 9.151, 7.297], [8.06, 10.421, 1.895], [3.627, 3.861, 6.771], [1.371, 5.706, 7.345], [0.951, 0.148, 5.748], [9.92, 4.163, 8.622], [8.941, 0.929, 4.937], [8.592, 7.785, 1.774], [5.592, 7.449, 5.354], [0.268, 3.599, 5.416], [2.371, 4.0, 1.831], [6.489, 2.09, 2.786], [0.745, 2.591, 0.34], [9.832, 4.98, 0.711], [7.218, 10.415, 6.901], [7.819, 6.141, 9.752], [8.225, 2.582, 7.32]], "Zn": [[3.695, 2.088, 1.647], [9.478, 2.33, 8.891], [2.777, 10.441, 5.094], [8.638, 7.825, 10.43], [1.896, 4.476, 5.87], [1.609, 7.609, 9.829], [2.91, 5.115, 8.31], [0.161, 1.794, 5.403], [3.262, 8.085, 6.784], [5.599, 2.371, 10.219], [8.246, 1.494, 3.124], [1.01, 10.3, 7.771], [6.501, 4.013, 3.271], [9.855, 9.192, 1.921], [8.997, 5.999, 2.361], [7.706, 6.699, 5.519], [9.609, 4.29, 6.73], [3.46, 4.87, 3.182], [4.469, 7.878, 3.824]]}}, "run_times": ["melt and quench on the learned potential PET-MAD-S 1.6 (with VASP's single points, to correct its pressure), 6 runs (96 to 99 atoms): 1,703 to 3,524 s each on 16 vCPUs (AMD EPYC, Intel Xeon).", "r²SCAN+rVV10 relaxation in VASP, 6 runs (96 to 99 atoms): 576 to 3,754 s each on 16 vCPUs (AMD EPYC, Intel Xeon).", "r²SCAN response to a field in VASP, 4 runs (96 to 99 atoms): 1,487 to 3,943 s each on 16 vCPUs (AMD EPYC).", "r²SCAN+rVV10 force constants in VASP, 4 runs (96 to 99 atoms): 1,239 to 6,516 s each on 16 vCPUs (AMD EPYC, Intel Xeon).", "r²SCAN+rVV10 elastic constants in VASP, 6 runs (96 to 99 atoms): 1,910 to 4,744 s each on 16 vCPUs (AMD EPYC, Intel Xeon).", "HSE06 levels in VASP, 4 runs (96 to 99 atoms): 142 to 299 s each on 16 vCPUs (AMD EPYC, Intel Xeon).", "r²SCAN optical spectrum in VASP, 4 runs (96 to 99 atoms): 1,187 to 1,824 s each on 16 vCPUs (AMD EPYC, Intel Xeon)."]}